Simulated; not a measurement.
{"formula": "Sn4Bi", "space_group": "R-3m", "property": "optical response and colour of a metal", "method": {"name": "r²SCAN+rVV10", "program": "dft", "known_error": "In our tests on 21 metals, its reflectance near 633 nm missed the measured one by 4 percentage points in the median, but by 19 to 28 in copper, TiN and AuAl₂, and in an earlier test by 38 in VN."}, "notes": ["The spectrum is that of independent particles, without local fields or spin–orbit coupling. The free electrons' damping isn't calculated, but taken as 0.1 eV. The transitions between bands are smeared by 0.1 eV, and their lifetimes, which would smooth peaks and dips, are left out.", "A reflectance is a flat surface's at normal incidence, and the colour is that of its mirror reflection in daylight. They and ε are means over polarisations. The film is free-standing and has that mean ε, and the sunlight is AM1.5G. The sphere is far smaller than the wavelength, and a value for a range is a mean over photon energy. The dip is the lowest clear local minimum from 390 to 750 nm, and its place is only rough.", "The lowest plasmon is taken as the first energy at which ε₁ rises through zero with an ε₂ under 2, or under 5 if that zero is sharp. The strongest peak of energy loss can lie far higher. Over 8 eV ε₁ often grazes zero, so the plasmon can be many eV wide, and another zero could have counted. Its energy hasn't been tested against measurement."], "values": {"unscreened_plasma_energy_of_free_electrons_eV": 9.61, "least_unscreened_plasma_energy_over_polarisations_eV": 8.91, "polarisation_of_plasmon_and_onset": "across c", "lowest_plasmon_eV": 13.63, "interband_onset_eV": null, "reflectance_percent": {"450 nm": 83, "550 nm": 83, "633 nm": 81, "650 nm": 81}, "permittivity_at_633_nm": {"ε1": -34, "ε2": 28}, "dip_in_reflectance": {"wavelength_nm": 630, "reflectance_percent": 81}, "interband_ε2": {"0.5 eV": 123, "0.75 eV": 68, "1 eV": 46, "1.25 eV": 35, "1.5 eV": 32, "2 eV": 27, "3 eV": 10, "5 eV": 1.3}, "plasmonic_quality_−ε1/ε2_at_633_nm": 1.2, "colour_CIELAB": {"L*": 93, "a*": -1, "b*": -1, "C*": 1}, "sunlight_absorbed_by_an_opaque_piece_percent": 14, "daylight_through_a_10_nm_film_percent": 10, "width_of_hyperbolic_range_eV": 0.0, "absorption_of_a_small_sphere_in_water_um2_per_um3": {"400 to 700 nm": 5.2, "700 to 1350 nm": 1.3}, "mean_interband_ε2_from_800_to_2500_nm": 54}, "structure": {"cell": {"a": 3.462, "c": 40.177}, "sites": [["Sn", "6c", 0, 0, 0.1992], ["Sn", "6c", 0, 0, 0.4029], ["Bi", "3a", 0, 0, 0]], "relaxed_in": "r²SCAN+rVV10", "starting_structure": "a guess, made by putting other elements into another crystal's structure, and relaxing or resizing it with learned potentials"}, "ground_state": {"method": "r²SCAN+rVV10", "program": "dft", "energy_above_hull_meV_per_atom": 208, "magnetic_order": "none"}, "notes_on_the_results": {"notes": ["The free electrons' plasma energy is 9.61 eV (9.9 across c and 8.9 along c). The plasmon is given for light polarised across c, where the crystal conducts best. With the transitions between bands, the lowest plasmon lies at 13.63 eV, where that polarisation's ε₁ rises through zero and ε₂, with the free electrons' part, is 0.26.", "For light polarised across c, the ε₂ of the transitions between bands is already over 1 at 0.3 eV, the lowest energy that is looked at, so no onset is given. A clear window, in which it stays under 1 just above the plasmon, is looked for only where the plasmon lies under 5 eV.", "At 633 nm, depending on the polarisation, it reflects 79% across c and 86% along c, a contrast of 8 points by the unrounded values.", "The absorption of a small sphere of it in water has no strong, clear peak between 0.5 and 5 eV, but rises to 36 μm² per μm³ by 5 eV. The sphere's plasmon needs ε₁ near −3.5 and a small ε₂."]}, "run_times": {"this_property": ["r²SCAN+rVV10 single point with independent-particle optics (5 atoms, 578 k-points, 289-point k-mesh for the optics, 79 bands, k·p interpolation between the k-points): 38 s on 4 vCPUs (AMD EPYC)."]}}